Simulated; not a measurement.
{"formula": "Co2Ge3S3", "space_group": "R-3", "property": "point defect", "of": {"defect": "Ge vacancy", "site": ["Ge", "18f", 0.0109, 0.8376, 0.3396]}, "method": {"name": "DD-RSH-CAM supercell at one k-point, with the atoms held where r²SCAN left them after a search in PBEsol, and corrected for its size", "program": "VASP 6.6.1, with our DFT code for the band gap and the permittivities, and pydefect 0.10.1 for the correction"}, "notes": ["Each charge's spin was chosen at a k-point that splits degenerate levels, and in PBEsol unless another came close there, so a higher one may be the true one."], "caution": "Some of these results are doubtful; see the notes after them.", "values": {"host_band_gap_eV": 0.71}, "structure": {"cell": {"a": 11.304, "c": 13.877}, "sites": [["Co", "6c", 0, 0, 0.2447], ["Co", "18f", 0.0004, 0.4981, 0.7563], ["Ge", "18f", 0.0109, 0.8376, 0.3396], ["Ge", "18f", 0.0602, 0.4557, 0.6057], ["S", "18f", 0.0189, 0.8381, 0.8345], ["S", "18f", 0.0538, 0.4529, 0.1002]], "relaxed_in": "r²SCAN", "starting_structure": "a calculated one from the Materials Project"}, "ground_state": {"method": "r²SCAN", "program": "our DFT code", "energy_above_hull_meV_per_atom": 0, "magnetic_order": "none"}, "notes_on_the_results": {"notes": ["Charges from +2 to −4 were calculated, in a supercell of 64 atoms whose images lie 11.3 Å apart. There, at one mean-value k-point, away from Γ, VASP relaxed 26 defect structures with PBEsol, and then, with r²SCAN, the best at each charge that the defect held. A relaxation stops, often at its first step in the second functional, once it is predicted to gain under 4 meV more in the first or 8 meV in the second, and that gain is counted. One that runs out of steps may have up to 50 meV left. The size correction (after Kumagai and Oba) uses a static permittivity of 22. Of two sites it is on the one that is lowest at a charge of 0, by 0.05 eV in PBEsol. Its other charges were started only there, and on another site its levels may differ.", "VASP then ran DD-RSH-CAM on seven of the defect's structures and on the perfect cell, with the atoms held. Those are the states that were stable in r²SCAN or might become so, and the hybrid hasn't tested any other charge. The valence-band top is the perfect cell's highest level, moved by r²SCAN's step from its k-point to the true top, and the gap of 0.7 eV is DD-RSH-CAM's by our DFT code. DD-RSH-CAM's share of exact exchange falls from 100% at short range to 6% at long range, which is the inverse of the crystal's electronic permittivity, and is half way between at 0.4 Å. Where a band edge is made of d levels whose shell isn't full, DD-RSH-CAM's gap can be far too wide: by 1 to 3 eV in the monoxides from MnO to NiO (Liu et al., 2020, J. Phys.: Condens. Matter 32, 015502). In our tests it is 0.7 eV too wide in TiO₂, whose shell is empty, and in LiCoO₂, whose cobalt has no moment, it is 6.5 eV where HSE06 gives 4.2.", "As the Fermi level rises through the gap, the defect's charge seems to go from +1 to −2. (+1/−2) isn't settled: at a charge of 0, a further hole may well be held like the one before it, but this method can't show by how much. The charge of +1 may not be stable at all, since the state at a charge of −1 may lie lower.", "Counting from the valence-band top, the study from r²SCAN's energies, in HSE06's gap of 1.2 eV, has (0/−1) not settled; (−1/−2) at 0.12 eV; (−2/−3) at 1.09 eV. That puts (−1/−2) 1.07 eV and (−2/−3) 0.10 eV below HSE06's conduction-band bottom.", "At a charge of +1, with one unpaired electron, its 2 nearest Co (at first 2.31 Å away) move about 0.1 Å outwards, and its 2 nearest S (at first 2.38 to 2.56 Å away) move by up to 0.4 Å outwards and 0.2 Å inwards. At a charge of −2, with two unpaired electrons, its 2 nearest Co (at first 2.31 Å away) move about 0.05 Å outwards, and its 2 nearest S (at first 2.38 to 2.56 Å away) move by up to 0.2 Å outwards and 0.1 Å inwards.", "At a charge of −3, DD-RSH-CAM leaves a force of 2.0 eV/Å, net of any in the perfect cell, on an atom of a localised state that misses being stable by 0.38 eV, so that state might gain up to some tenths of an eV by relaxing. At a charge of +1 a carrier has a wide orbital, which in so small a cell gains up to 0.12 eV too much by exchange with itself, so it may be bound that much less.", "At a charge of +1 and −2 the host's own atoms have taken moments in the hybrid, which the runs without spin lack. That can make it far too stable, so these levels and energies can't be trusted.", "These further numbers aren't settled. By DD-RSH-CAM's own states, at +1, 0, −1, −2, −3 and −4, (−1/−2) lies 0.34 eV inside the valence band, the metastable (0/−1) lies 0.13 eV above the valence-band top and (+1/−2) lies 0.15 eV above the valence-band top. The energy of so spread a hole depends on the cell. At its one k-point, the perfect crystal's highest filled level lies 0.59 eV below the valence-band top, and the hole gains up to 0.12 eV by exchange with itself.", "The remaining notes are on the crystal's structure and ground state.", "At its size, the gap in r²SCAN is typically 20 to 40% too narrow, by our tests, and can be under half the real one."], "on_the_method": {"known_error": "This sort of defect wasn't checked systematically, but donors' levels deeper than 0.1 eV were 0.4 eV from measured ones on average, and anion vacancies' 0.2 eV."}}, "run_times": {"this_property": ["Our DFT code, r²SCAN DFPT permittivity and Born charges with their ground state (32 atoms, 54 k-points, further k-points of its own for the field's response): 88 s on 16 vCPUs (AMD EPYC).", "Our DFT code, RPA@r²SCAN dielectric matrix at one q-point with its ground state (32 atoms, 1 k-point, 2,135 empty bands, 100 eV screening cutoff): 68 s on 16 vCPUs (AMD EPYC).", "Our DFT code, DD-RSH-CAM single point, 2 runs (32 atoms, 32 k-points): 7.4 to 7.9 min each on 16 vCPUs (AMD EPYC).", "Our DFT code, DD-RSH-CAM's screened stand-in single point with band energies (32 atoms, 32 k-points, bands at 1 k-point): 3.8 min on 32 vCPUs (AMD EPYC).", "Our DFT code, r²SCAN single point (32 atoms, 3×3×3 k-mesh): 19 s on 4 vCPUs (Intel Xeon 6975P-C).", "Our DFT code, HSE06 single point with band energies (32 atoms, 32 k-points, bands at 1 k-point): 2.2 min on 32 vCPUs (AMD EPYC).", "Our DFT code, HSE06 single point (32 atoms, 32 k-points): 4.6 min on 16 vCPUs (AMD EPYC).", "Our DFT code, r²SCAN single point with band energies (32 atoms, 54 k-points, bands at 4 k-points): 10 s on 16 vCPUs (AMD EPYC).", "Our DFT code, r²SCAN DFPT Γ-point phonons, permittivity and Born charges with their ground state (32 atoms, 54 k-points, further k-points of its own for the field's response): 10 s on one H100 GPU.", "pydefect, finite-size charge corrections, 32 runs: 1 to 3 s each on 4 vCPUs (AMD EPYC), summing to 66 s.", "Its runs, timed or not, include those on the perfect crystal, and the semilocal search for the defect's structures."]}}